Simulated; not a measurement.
{"formula": "C10H28N32O8", "space_group": "P-1", "property": "electric field gradients and quadrupole couplings", "method": {"name": "r²SCAN+rVV10", "program": "dft", "known_error": "In our tests on 74 crystals, 83 quadrupole couplings of various elements lay typically 10% from the measured ones, and within 25% four times in five, though small ones can be far off."}, "notes": ["The gradients are for atoms at rest. Vzz is the tensor's principal value of largest size. A coupling is the size of eQVzz/h, for the isotope's tabulated quadrupole moment Q (Stone, IAEA, INDC(NDS)-0833, 2021). A site's number counts its element's sites in the structure's order.", "Our tests had no ²H, and no ¹⁴N in a molecule. Where water or a CH₃, NH₃ or NH₄ group turns, a measured coupling is an average, and can be far smaller.", "The remaining notes are on the crystal's structure and ground state.", "In a crystal of molecules, the gap in r²SCAN+rVV10 was typically 35 to 45% narrower than by G₀W₀ in our tests."], "caution": "Some of these results are doubtful; see the notes after them.", "structure": {"cell": {"a": 9.159, "b": 9.275, "c": 9.803, "alpha": 110.45, "beta": 95.86, "gamma": 116.54}, "sites": [["C", "2i", 0.0165, 0.4746, 0.0583], ["C", "2i", 0.1392, 0.3995, 0.203], ["C", "2i", 0.2319, 0.9402, 0.1398], ["C", "2i", 0.2977, 0.7515, 0.5335], ["C", "2i", 0.444, 0.9773, 0.0445], ["H", "2i", 0.0387, 0.9898, 0.1169], ["H", "2i", 0.0625, 0.6576, 0.6931], ["H", "2i", 0.0589, 0.9197, 0.2549], ["H", "2i", 0.1692, 0.1946, 0.6251], ["H", "2i", 0.2215, 0.3247, 0.3484], ["H", "2i", 0.2384, 0.0004, 0.8438], ["H", "2i", 0.2421, 0.3856, 0.9205], ["H", "2i", 0.3227, 0.1929, 0.9948], ["H", "2i", 0.338, 0.2043, 0.6777], ["H", "2i", 0.3341, 0.8377, 0.3485], ["H", "2i", 0.3558, 0.3859, 0.2351], ["H", "2i", 0.3476, 0.605, 0.0336], ["H", "2i", 0.3891, 0.4682, 0.7794], ["H", "2i", 0.4114, 0.6245, 0.7387], ["O", "2i", 0.0591, 0.2148, 0.4573], ["O", "2i", 0.1102, 0.8413, 0.4039], ["O", "2i", 0.2481, 0.2185, 0.7158], ["O", "2i", 0.463, 0.5969, 0.8119], ["N", "2i", 0.0044, 0.6116, 0.7676], ["N", "2i", 0.0697, 0.7928, 0.5042], ["N", "2i", 0.082, 0.5657, 0.8575], ["N", "2i", 0.0844, 0.9277, 0.1589], ["N", "2i", 0.157, 0.4587, 0.0937], ["N", "2i", 0.1591, 0.7471, 0.576], ["N", "2i", 0.2367, 0.0581, 0.9528], ["N", "2i", 0.2428, 0.3602, 0.2625], ["N", "2i", 0.2905, 0.4811, 0.0315], ["N", "2i", 0.3032, 0.9969, 0.0395], ["N", "2i", 0.3239, 0.8895, 0.2026], ["N", "2i", 0.3682, 0.7975, 0.4303], ["N", "2i", 0.3905, 0.7027, 0.5998], ["N", "2i", 0.4568, 0.9118, 0.1411], ["N", "2i", 0.4828, 0.278, 0.4628], ["N", "2i", 0.4948, 0.2219, 0.5645]], "relaxed_in": "r²SCAN+rVV10", "starting_structure": "a measured one from the Crystallography Open Database"}, "values": {"sites": {"C1": {"Vzz_1e21_V_per_m2": -1.5, "asymmetry": 0.74}, "C2": {"Vzz_1e21_V_per_m2": 1.27, "asymmetry": 0.92}, "C3": {"Vzz_1e21_V_per_m2": -1.63, "asymmetry": 0.48}, "C4": {"Vzz_1e21_V_per_m2": -1.42, "asymmetry": 0.29}, "C5": {"Vzz_1e21_V_per_m2": -1.52, "asymmetry": 0.95}, "H1": {"Vzz_1e21_V_per_m2": 3.59, "asymmetry": 0.16, "isotope": "2H", "quadrupole_coupling_size_MHz": 0.248, "highest_NQR_line_MHz": 0.196}, "H2": {"Vzz_1e21_V_per_m2": 2.18, "asymmetry": 0.25, "isotope": "2H", "quadrupole_coupling_size_MHz": 0.151, "highest_NQR_line_MHz": 0.123}, "H3": {"Vzz_1e21_V_per_m2": 3.47, "asymmetry": 0.17, "isotope": "2H", "quadrupole_coupling_size_MHz": 0.24, "highest_NQR_line_MHz": 0.19}, "H4": {"Vzz_1e21_V_per_m2": 3.75, "asymmetry": 0.11, "isotope": "2H", "quadrupole_coupling_size_MHz": 0.259, "highest_NQR_line_MHz": 0.202}, "H5": {"Vzz_1e21_V_per_m2": 3.47, "asymmetry": 0.15, "isotope": "2H", "quadrupole_coupling_size_MHz": 0.24, "highest_NQR_line_MHz": 0.188}, "H6": {"Vzz_1e21_V_per_m2": 3.4, "asymmetry": 0.17, "isotope": "2H", "quadrupole_coupling_size_MHz": 0.235, "highest_NQR_line_MHz": 0.186}, "H7": {"Vzz_1e21_V_per_m2": 3.23, "asymmetry": 0.2, "isotope": "2H", "quadrupole_coupling_size_MHz": 0.223, "highest_NQR_line_MHz": 0.179}, "H8": {"Vzz_1e21_V_per_m2": 3.19, "asymmetry": 0.16, "isotope": "2H", "quadrupole_coupling_size_MHz": 0.22, "highest_NQR_line_MHz": 0.174}, "H9": {"Vzz_1e21_V_per_m2": 3.5, "asymmetry": 0.11, "isotope": "2H", "quadrupole_coupling_size_MHz": 0.242, "highest_NQR_line_MHz": 0.188}, "H10": {"Vzz_1e21_V_per_m2": 1.7, "asymmetry": 0.19, "isotope": "2H", "quadrupole_coupling_size_MHz": 0.117, "highest_NQR_line_MHz": 0.094}, "H11": {"Vzz_1e21_V_per_m2": 2.43, "asymmetry": 0.19, "isotope": "2H", "quadrupole_coupling_size_MHz": 0.168, "highest_NQR_line_MHz": 0.134}, "H12": {"Vzz_1e21_V_per_m2": 3.31, "asymmetry": 0.19, "isotope": "2H", "quadrupole_coupling_size_MHz": 0.229, "highest_NQR_line_MHz": 0.183}, "H13": {"Vzz_1e21_V_per_m2": 3.65, "asymmetry": 0.09, "isotope": "2H", "quadrupole_coupling_size_MHz": 0.252, "highest_NQR_line_MHz": 0.195}, "H14": {"Vzz_1e21_V_per_m2": 3.21, "asymmetry": 0.12, "isotope": "2H", "quadrupole_coupling_size_MHz": 0.222, "highest_NQR_line_MHz": 0.173}, "O1": {"Vzz_1e21_V_per_m2": 22.0, "asymmetry": 0.72, "isotope": "17O", "quadrupole_coupling_size_MHz": 13.6, "highest_NQR_line_MHz": 3.77}, "O2": {"Vzz_1e21_V_per_m2": 21.0, "asymmetry": 0.89, "isotope": "17O", "quadrupole_coupling_size_MHz": 13.0, "highest_NQR_line_MHz": 3.51}, "O3": {"Vzz_1e21_V_per_m2": -12.9, "asymmetry": 0.86, "isotope": "17O", "quadrupole_coupling_size_MHz": 8.01, "highest_NQR_line_MHz": 2.17}, "O4": {"Vzz_1e21_V_per_m2": -12.6, "asymmetry": 0.87, "isotope": "17O", "quadrupole_coupling_size_MHz": 7.78, "highest_NQR_line_MHz": 2.1}, "N1": {"Vzz_1e21_V_per_m2": -7.47, "asymmetry": 0.92, "Vzz_axis": "at 89° to the line to its nearest atom, an H", "isotope": "14N", "quadrupole_coupling_size_MHz": 3.69, "highest_NQR_line_MHz": 3.61}, "N2": {"Vzz_1e21_V_per_m2": -1.13, "asymmetry": 0.92, "Vzz_axis": "at 89° to its shortest bond (to O)", "isotope": "14N", "quadrupole_coupling_size_MHz": 0.56, "highest_NQR_line_MHz": 0.548}, "N3": {"Vzz_1e21_V_per_m2": -8.67, "asymmetry": 0.85, "Vzz_axis": "at 36° to its shortest bond (to C)", "isotope": "14N", "quadrupole_coupling_size_MHz": 4.29, "highest_NQR_line_MHz": 4.13}, "N4": {"Vzz_1e21_V_per_m2": -8.66, "asymmetry": 0.38, "Vzz_axis": "at 79° to the line to its nearest atom, an H", "isotope": "14N", "quadrupole_coupling_size_MHz": 4.28, "highest_NQR_line_MHz": 3.61}, "N5": {"Vzz_1e21_V_per_m2": -9.45, "asymmetry": 0.29, "Vzz_axis": "at 88° to its shortest bond (to C)", "isotope": "14N", "quadrupole_coupling_size_MHz": 4.67, "highest_NQR_line_MHz": 3.84}, "N6": {"Vzz_1e21_V_per_m2": 9.72, "asymmetry": 0.07, "Vzz_axis": "at 21° to its shortest bond (to N)", "isotope": "14N", "quadrupole_coupling_size_MHz": 4.8, "highest_NQR_line_MHz": 3.69}, "N7": {"Vzz_1e21_V_per_m2": -11.9, "asymmetry": 0.92, "Vzz_axis": "at 62° to the line to its nearest atom, an H", "isotope": "14N", "quadrupole_coupling_size_MHz": 5.88, "highest_NQR_line_MHz": 5.75}, "N8": {"Vzz_1e21_V_per_m2": -7.24, "asymmetry": 0.62, "Vzz_axis": "at 87° to the line to its nearest atom, an H", "isotope": "14N", "quadrupole_coupling_size_MHz": 3.58, "highest_NQR_line_MHz": 3.23}, "N9": {"Vzz_1e21_V_per_m2": -12.9, "asymmetry": 0.89, "Vzz_axis": "at 64° to the line to its nearest atom, an H", "isotope": "14N", "quadrupole_coupling_size_MHz": 6.37, "highest_NQR_line_MHz": 6.19}, "N10": {"Vzz_1e21_V_per_m2": -9.3, "asymmetry": 0.45, "Vzz_axis": "at 90° to its shortest bond (to C)", "isotope": "14N", "quadrupole_coupling_size_MHz": 4.59, "highest_NQR_line_MHz": 3.96}, "N11": {"Vzz_1e21_V_per_m2": 7.87, "asymmetry": 0.44, "Vzz_axis": "at 49° to its shortest bond (to C)", "isotope": "14N", "quadrupole_coupling_size_MHz": 3.89, "highest_NQR_line_MHz": 3.35}, "N12": {"Vzz_1e21_V_per_m2": 5.72, "asymmetry": 0.51, "Vzz_axis": "at 85° to the line to its nearest atom, an H", "isotope": "14N", "quadrupole_coupling_size_MHz": 2.83, "highest_NQR_line_MHz": 2.48}, "N13": {"Vzz_1e21_V_per_m2": -7.3, "asymmetry": 0.78, "Vzz_axis": "at 44° to its shortest bond (to C)", "isotope": "14N", "quadrupole_coupling_size_MHz": 3.61, "highest_NQR_line_MHz": 3.41}, "N14": {"Vzz_1e21_V_per_m2": -8.29, "asymmetry": 0.67, "Vzz_axis": "at 40° to its shortest bond (to C)", "isotope": "14N", "quadrupole_coupling_size_MHz": 4.1, "highest_NQR_line_MHz": 3.76}, "N15": {"Vzz_1e21_V_per_m2": -9.6, "asymmetry": 0.35, "Vzz_axis": "at 54° to its shortest bond (to N)", "isotope": "14N", "quadrupole_coupling_size_MHz": 4.74, "highest_NQR_line_MHz": 3.97}, "N16": {"Vzz_1e21_V_per_m2": -8.08, "asymmetry": 0.85, "Vzz_axis": "at 46° to its shortest bond (to N)", "isotope": "14N", "quadrupole_coupling_size_MHz": 3.99, "highest_NQR_line_MHz": 3.84}}}, "ground_state": {"method": "r²SCAN+rVV10", "program": "dft", "energy_above_hull_meV_per_atom": 296, "magnetic_order": "none"}, "notes_on_the_results": {"notes": ["By Löwdin's projections, N6's p orbital along the axis of Vzz holds 0.98 electrons, and the two across it 1.46 each on average; N7's p orbital along the axis of Vzz holds 1.77 electrons, and the two across it 1.17 each on average; N9's p orbital along the axis of Vzz holds 1.79 electrons, and the two across it 1.16 each on average. These counts move charge from anions to cations, so they compare only between sites with like neighbours, and to about 0.03 electron. In our tests such counts followed large changes of a gradient, but not always those of about 10%.", "Where the asymmetry is near 1, Vzz's sign and axis say little."]}, "run_times": {"this_property": ["r²SCAN+rVV10 single point with electric field gradients (78 atoms, 4×4×4 k-mesh): 23 s on 16 vCPUs (AMD EPYC).", "r²SCAN+rVV10 single point (78 atoms, 4×4×4 k-mesh): 73 s on 16 vCPUs (Intel Xeon).", "Together these used 26 vCPU-minutes."]}}